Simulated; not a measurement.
{"formula": "Al2GeO5", "space_group": "Pnnm", "property": "electric field gradients and quadrupole couplings", "method": {"name": "r²SCAN", "program": "dft", "known_error": "In our tests on 74 crystals, 83 quadrupole couplings of various elements lay typically 10% from the measured ones, and within 25% four times in five, though small ones can be far off."}, "notes": ["The gradients are for atoms at rest. Vzz is the tensor's principal value of largest size. A coupling is the size of eQVzz/h, for the isotope's tabulated quadrupole moment Q (Stone, IAEA, INDC(NDS)-0833, 2021). A site's number counts its element's sites in the structure's order.", "The remaining notes are on the crystal's structure and ground state.", "The gap in r²SCAN is typically 20 to 30% too narrow, by our tests."], "caution": "Some of these results are doubtful; see the notes after them.", "values": {"sites": {"Al1": {"Vzz_1e21_V_per_m2": 3.21, "asymmetry": 0.19, "Vzz_axis": "towards a neighbouring O", "isotope": "27Al", "quadrupole_coupling_size_MHz": 11.4, "highest_NQR_line_MHz": 3.39}, "Al2": {"Vzz_1e21_V_per_m2": 1.6, "asymmetry": 0.47, "Vzz_axis": "along c", "isotope": "27Al", "quadrupole_coupling_size_MHz": 5.69, "highest_NQR_line_MHz": 1.64}, "Ge": {"Vzz_1e21_V_per_m2": 4.28, "asymmetry": 0.82, "isotope": "73Ge", "quadrupole_coupling_size_MHz": 20.3, "highest_NQR_line_MHz": 3.18}, "O1": {"Vzz_1e21_V_per_m2": -5.33, "asymmetry": 0.25, "isotope": "17O", "quadrupole_coupling_size_MHz": 3.3, "highest_NQR_line_MHz": 0.978}, "O2": {"Vzz_1e21_V_per_m2": 7.52, "asymmetry": 0.48, "isotope": "17O", "quadrupole_coupling_size_MHz": 4.65, "highest_NQR_line_MHz": 1.34}, "O3": {"Vzz_1e21_V_per_m2": 8.62, "asymmetry": 0.85, "isotope": "17O", "quadrupole_coupling_size_MHz": 5.33, "highest_NQR_line_MHz": 1.45}, "O4": {"Vzz_1e21_V_per_m2": -9.1, "asymmetry": 0.87, "isotope": "17O", "quadrupole_coupling_size_MHz": 5.63, "highest_NQR_line_MHz": 1.52}}}, "structure": {"cell": {"a": 7.933, "b": 8.048, "c": 5.664}, "sites": [["Al", "4e", 0, 0, 0.2431], ["Al", "4g", 0.1287, 0.3622, 0], ["Ge", "4g", 0.2461, 0.7531, 0], ["O", "4g", 0.0717, 0.1387, 0], ["O", "4g", 0.0973, 0.5969, 0], ["O", "4g", 0.4328, 0.6359, 0], ["O", "8h", 0.2281, 0.8775, 0.2512]], "relaxed_in": "r²SCAN", "starting_structure": "a calculated one from the Alexandria database"}, "ground_state": {"method": "r²SCAN", "program": "dft", "energy_above_hull_meV_per_atom": 22, "magnetic_order": "none"}, "notes_on_the_results": {"notes": ["By Löwdin's projections, Al1's p orbital along the axis of Vzz holds 0.40 electrons, and the two across it 0.41 each on average; Al2's p orbital along the axis of Vzz holds 0.36 electrons, and the two across it 0.40 each on average. These counts move charge from anions to cations, so they compare only between sites with like neighbours, and to about 0.03 electron. So small an imbalance says little about the gradient.", "Where the asymmetry is near 1, Vzz's sign and axis say little.", "The remaining notes are on the crystal's structure and ground state.", "The crystal lies 22 meV per atom above another structure of this formula, one built by analogy with a form of Al₂SiO₅, in space group P-1."]}, "run_times": {"this_property": ["r²SCAN single point with electric field gradients (32 atoms, 120 k-points): 9 s on 16 vCPUs (Intel Xeon).", "r²SCAN single point (32 atoms, 120 k-points): 7 s on 16 vCPUs (AMD EPYC).", "Together these used 4.3 vCPU-minutes."]}}